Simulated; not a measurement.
{"formula": "Mg5In8Sn", "space_group": "I-4", "property": "Mössbauer parameters", "of": {"nucleus": "119Sn"}, "method": {"name": "r²SCAN", "program": "dft", "known_error": "In our tests its isomer shifts missed 27 measured ones by 0.12 mm/s on average, and its splittings were typically a quarter off, and too large for tin(II)."}, "notes": ["The parameters are for atoms at rest. Velocities are for the γ ray of 23.87 keV. The splitting has the sign of eQVzz, for the excited level's tabulated quadrupole moment Q of −132 mb (Stone, IAEA, INDC(NDS)-0833, 2021).", "The isomer shift is against CaSnO₃ or SnO₂, from the density at the nucleus by a straight line that is fitted to the measured shifts of 27 sites. How well it ranks similar crystals hasn't been tested.", "Spin–orbit coupling is left out, which can move the gradients at and beside In and Sn. In our tests it moved some heavy elements' by next to nothing, and Bi's in Bi₂Se₃ by over half."], "caution": "The crystal's structure or ground state is in some doubt; see the notes after the results.", "values": {"sites": {"Sn": {"isomer_shift_mm_per_s": 2.91, "quadrupole_splitting_mm_per_s": 0.1, "Vzz_1e21_V_per_m2": -1.26, "asymmetry": 0, "Vzz_axis": "along c"}}}, "structure": {"cell": {"a": 9.355, "c": 8.109}, "sites": [["Mg", "2a", 0, 0, 0], ["Mg", "8g", 0.1186, 0.1349, 0.6231], ["In", "8g", 0.0515, 0.3353, 0.9173], ["In", "8g", 0.1536, 0.1891, 0.2536], ["Sn", "2c", 0, 0.5, 0.25]], "relaxed_in": "r²SCAN", "starting_structure": "a calculated one from the Alexandria database"}, "ground_state": {"method": "r²SCAN", "program": "dft", "energy_above_hull_meV_per_atom": 101, "magnetic_order": "none"}, "notes_on_the_results": {"notes": ["By Löwdin's projections, Sn's valence shell holds 1.58 s and 2.30 p electrons, of which the p orbital along the axis of Vzz holds 0.76 electrons, and the two across it 0.77 each on average. These counts move charge from anions to cations, so they compare only between sites with like neighbours, and to about 0.03 electron. In our tests an imbalance of under 0.2 electron followed the gradient poorly. In a few test crystals an s electron was worth about +3.6 mm/s of shift, and a p electron −0.4.", "The remaining notes are on the crystal's structure and ground state.", "The crystal's relaxation moved far from the starting structure."]}, "run_times": {"this_property": ["r²SCAN single point with electric field gradients, 2 runs (14 atoms): 22 s (256 k-points) and 34 s (8×8×8 k-mesh) on 16 vCPUs (Intel Xeon).", "r²SCAN single point (14 atoms, 256 k-points): 30 s on 16 vCPUs (Intel Xeon).", "Together these used 23 vCPU-minutes."]}}